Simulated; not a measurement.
{"formula": "Li3Gd(BO3)2", "space_group": "P2_1/c", "property": "effective masses", "method": {"name": "r²SCAN without spin–orbit coupling or phonons, as the bare bands' conductivity masses, averaged over each edge's carriers at 300 K", "program": "The DFT code and BoltzTraP2 26.3.1", "known_error": "We have no test on magnets or on bands as narrow as its electrons' and holes', whose masses depend strongly on the functional, and whose real carriers often hop as small polarons."}, "notes": ["A carrier's mass is the harmonic mean over directions.", "The distance to the next band is the least at one k-point, among the states within 0.1 eV of the edge.", "Spin–orbit coupling on its heavy atoms can change the masses markedly.", "The moments are held in their order, which a real crystal may have lost at 300 K. Another order, even of nearly the same energy, can halve or double a heavy mass.", "Values are capped at 50 mₑ. A heavier mass is only rough, and the interpolation's noise can make it far too light.", "Coordinates of k are in the reciprocal axes of the conventional cell.", "The remaining notes are on the crystal's structure and ground state.", "The gap in r²SCAN is typically 20 to 30% too narrow, by our tests.", "r²SCAN can choose the wrong magnetic order, or give one to a crystal that really has none."], "caution": "Some of these results are doubtful; see the notes after them.", "structure": {"cell": {"a": 8.732, "b": 6.393, "c": 10.071, "beta": 117.01}, "sites": [["Li", "4e", 0.1054, 0.2437, 0.478], ["Li", "4e", 0.2041, 0.5613, 0.1662], ["Li", "4e", 0.3366, 0.7209, 0.5419], ["Gd", "4e", 0.3175, 0.0265, 0.2995], ["B", "4e", 0.0409, 0.6632, 0.8235], ["B", "4e", 0.4482, 0.1702, 0.1066], ["O", "4e", 0.0888, 0.7108, 0.7132], ["O", "4e", 0.1176, 0.2097, 0.6871], ["O", "4e", 0.1643, 0.5598, 0.9484], ["O", "4e", 0.2968, 0.0636, 0.0595], ["O", "4e", 0.4401, 0.6788, 0.2424], ["O", "4e", 0.4905, 0.2163, 0.5125]], "relaxed_in": "r²SCAN", "starting_structure": "a measured one from the Crystallography Open Database"}, "values": {"electron_mass_mₑ": "over 50", "electron_masses_by_direction_mₑ": {"along b": "over 50", "along a": "over 50", "normal to the ab plane": "over 50"}, "electron_density_of_states_mass_mₑ": 44, "effective_density_of_conduction_states_at_300_K_per_cm3": 7.4e+21, "conduction_bottom_at": "Γ", "distance_to_the_next_conduction_band_of_its_spin_eV": 0.0, "hole_mass_mₑ": 5.6, "hole_masses_by_direction_mₑ": {"at 16° from a": 3.1, "along b": 7.0, "at 16° from the normal to the ab plane": 14}, "hole_density_of_states_mass_mₑ": 5.1, "effective_density_of_valence_states_at_300_K_per_cm3": 2.9e+20, "valence_top_at": "zone-boundary point k = (0.5, 0, 0)", "distance_to_the_next_valence_band_of_its_spin_eV": 0.09}, "ground_state": {"method": "r²SCAN", "program": "dft", "energy_above_hull_meV_per_atom": 0, "magnetic_order": "antiferromagnetic", "kind_of_order_is_decided_in_this_method": false}, "notes_on_the_results": {"notes": ["The conduction band comes within 0.02 eV of its bottom at the zone-boundary point k = (0.5, 0, 0) too.", "Electrons, whose edge lies at Γ: 250 mₑ along b, 2000 along a and over 34000 normal to the ab plane, with a harmonic mean of 670. Their band comes within 0.02 eV of that edge at the zone-boundary point k = (0.5, 0, 0), where the gap counts as direct. Their density-of-states mass, with all bands and valleys, is 44.5 mₑ. At the edge's own wavevector, the next band of its spin lies 0.02 eV higher. Among the states within 0.1 eV of the edge, that vertical distance falls to zero.", "HSE06 puts a band edge in another valley, so the masses may differ from these.", "The conduction bottom is probably gadolinium's empty 4f level, as it chiefly was in 161 of the 162 similar crystals with such heavy electrons whose edges we analysed. The electrons' masses then depend strongly on where that level falls, and in one repeat a second code's was nearly three times as heavy.", "The remaining notes are on the crystal's structure and ground state.", "The magnetic order is undecided, since the lowest states are too close to rank with confidence."]}, "run_times": {"this_property": ["r²SCAN single point with band energies, 8 runs (48 atoms, 84 k-points, spin-polarised): from 71 s (bands at 1 k-point) to 4.7 min (bands at 205 k-points) on 16 vCPUs (AMD EPYC), summing to 26 min.", "BoltzTraP2, band interpolation and Boltzmann transport (48 atoms, 40 bands, 252 irreducible k-points): 11 s on 4 vCPUs (Intel Xeon).", "Together these used 7.0 vCPU-hours."]}}